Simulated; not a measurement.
{"formula": "MoFe4Al3", "space_group": "P4/mmm", "property": "plasma frequency and Fermi velocity", "method": {"name": "r²SCAN", "program": "The DFT code and BoltzTraP2 26.3.1", "known_error": "In our tests on 28 metals, its plasma frequencies missed the measured ones by 13% in the median and were mostly too high, most of all in the magnets Fe and FeSn, at 1.7 and 2.6 times the measured."}, "notes": ["BoltzTraP2 interpolated the bands from 1160 irreducible k-points. The sums over the Fermi surface are at 300 K, without spin–orbit coupling, averaged over magnetic domains. The plasma frequency is Drude's, unscreened. All electrons are taken to have one mean free path λ, which isn't calculated. Correlations that make electrons heavier are left out.", "These are the figures of the magnetic order that is given, and can change much with that order.", "The remaining notes are on the crystal's structure and ground state.", "r²SCAN puts the magnetic metals Cr, Fe and Co too low in energy beside many of their compounds, so one that has been made can seem unstable, most of all where that element is among its competing phases.", "r²SCAN can give a metal moments that are too large, or that the real one lacks, and can choose the wrong order."], "caution": "The crystal's structure or ground state is in some doubt; see the notes after the results.", "structure": {"cell": {"a": 4.247, "c": 5.689}, "sites": [["Mo", "1a", 0, 0, 0], ["Fe", "4i", 0, 0.5, 0.2553], ["Al", "1b", 0, 0, 0.5], ["Al", "1c", 0.5, 0.5, 0], ["Al", "1d", 0.5, 0.5, 0.5]], "relaxed_in": "r²SCAN", "starting_structure": "a calculated one from the Alexandria database"}, "values": {"plasma_frequency_eV": 2.59, "rms_fermi_velocity_1e5_m_per_s": 2.41, "resistivity_times_mean_free_path_1e-16_ohm_m2": 19.6, "lowest_plasma_frequency_eV": 2.2, "highest_plasma_frequency_eV": 2.77, "resistivity_times_mean_free_path_along_best_axis_1e-16_ohm_m2": 18.1, "resistivity_times_mean_free_path_along_worst_axis_1e-16_ohm_m2": 23.6}, "ground_state": {"method": "r²SCAN", "program": "dft", "energy_above_hull_meV_per_atom": 105, "magnetic_order": "antiferromagnetic"}, "notes_on_the_results": {"notes": ["The plasma frequency is 2.77 eV in the ab plane and 2.20 along c, with a root mean square of 2.59. On their own k-mesh, these sums have 0.57 states per eV and atom at the Fermi level.", "The resistivity times λ is 18.1 × 10⁻¹⁶ Ω m² in the ab plane and 23.6 along c, with a harmonic mean of 19.6.", "The remaining notes are on the crystal's structure and ground state.", "In its magnetic order, a distortion strains the crystal by up to 0.9%, which is averaged out in the structure that is given."]}, "run_times": {"this_property": ["r²SCAN single point with band energies, 9 runs (16 atoms, 432 k-points, spin-polarised): from 33 s (bands at 75 k-points) to 58 s (bands at 320 k-points) on 16 vCPUs (AMD EPYC), summing to 7.3 min.", "BoltzTraP2, band interpolation and Boltzmann transport, 4 runs (16 atoms): from 5 s (14 bands, 75 irreducible k-points) to 13 s (18 bands, 1,160 irreducible k-points) on 4 vCPUs (AMD EPYC), summing to 29 s.", "Together these used 2.0 vCPU-hours."]}}